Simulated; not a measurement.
{"property": "formation energy and charge levels of a defect in a 2D semiconductor or insulator", "host": "monolayer PtSe₂ (1T)", "formula": "PtSe2", "defect": "Cl on a site of Se beside Cl on a site of Se across the layer", "symbol": "Cl_Se–Cl_Se(across)", "series": ["Atoms on a site of Se, beside another of the same across the layer, in monolayer PtSe₂, with what is put in changing", "Monolayers with Cl on the site of an anion beside Cl on the site of an anion across the layer, with the host changing"], "method": "Plane-wave PAW DFT in our DFT code, on a free-standing monolayer that repeats only in its plane, with no symmetry and no vibrations. r²SCAN+rVV10 made 93 rough relaxations in a cell of 36 sites at one k-point, from different sites, remade bonds, random moves and net spins, and from the lowest neutral shapes among 120 relaxations in a learned potential. The search had no starts from the learned potential PET-MAD. In 3,051 other cases its starts gave a neutral form over 0.1 eV (4% of a typical gap) below the other first starts' in 1.0%, and such a form of another defect in 2.4%. That test covered only neutral states. r²SCAN+rVV10 relaxed the lowest few at each charge in the main cell of 75 sites at Γ, and HSE06, which has no dispersion here, relaxed the lowest few of those, and each charge's shape at the next. r²SCAN+rVV10 also tried HSE06's lowest. rev-vdW-DF2 relaxed only r²SCAN+rVV10's lowest, or failing that HSE06's. Each of these three functionals has its own lattice, which is held. Forces were brought under 0.025 eV/Å. The charges from −2 to +2 were tried. The screened hybrid is a single point on HSE06's structure. It is r²SCAN with a share of exact exchange that follows the sheet's calculated screening, from 6% at short range to 100% at long range. Spin–orbit coupling is only in the values that name it, which are single points with any moment along the normal. Each listed charge's lowest state in the main cell was tested by our DFT code's search for lower electronic states. A charged cell is corrected to a lone defect by our own form of the dielectric-slab correction (after Komsa and others, Phys. Rev. X 4, 031044), with r²SCAN+rVV10's static polarisabilities and the far atoms' potentials.", "lab_check_and_known_error": "This kind missed its lab check for levels, sites and ionisation energies, and passed it for the type of doping. The levels were measured by tunnelling in Mo and W dichalcogenides on substrates, while these sheets are free, and are themselves uncertain by 0.1 to 0.35 eV. With spin–orbit shifts added, HSE06's one-electron levels missed 21 measured depths by 0.30 eV on average (14% of the gap, against a mark of 10%), mostly by being shallower, and ordered 87% of clearly different pairs rightly. Its charge transition levels missed 12 by 0.29 eV (15%), the screened hybrid's by 0.27 (14%), and both ordered only 55% rightly. HSE06 had the measured type of doping in 24 of 26 cases, and the site, shape or spin in 10 of 14, some of them measured on thicker crystals, and two hosts' ionisation energies missed by 3% on average. Before doubtful measurements were set aside those were 25 of 29, 10 of 15 and, for three hosts, 6%. No formation energy was checked against a measurement. In r²SCAN+rVV10, and mostly in Mo and W dichalcogenides, a cell about twice as large moved formation energies and levels by 0.02 eV on average (under 1% of the mean energy or gap), though a shallow carrier's can move by 0.2. In that functional VASP repeated 49 formation energies to 0.02 eV on average (0.7% of their mean size), and 99 levels to under 0.01 eV (0.3% of the gap). In 59 cases from across this kind, a search with three times the starts found an HSE06 state that was over 0.1 eV lower (4% of a typical gap) at 10 of 195 charges, by up to 0.85 eV, though at none in a Mo or W dichalcogenide.", "definitions": "A defect counts as named while its guests stay near their sites and no other atom leaves its own by most of a bond. Other defects of the same atoms, such as swaps, weren't searched in full. Charge transition levels are thermodynamic, between the lowest shapes and spins found at each charge, and include the weakly screened energy of charging a sheet in vacuum. Of the band gaps, only the screened hybrid's and G₀W₀'s have that energy too, so a level just beyond another method's edge (a negative depth) can be inside a free sheet's gap. The screened hybrid's depths can be a few tenths of an eV too large, as its gap is mostly wider than G₀W₀'s and lacks spin–orbit coupling. A substrate or a dielectric would narrow the gap, and make donors and acceptors shallower. A carrier spreads over the cell if its mean weight on the outer half of the atoms is over 60% of that on all. A charge that is only such a carrier isn't counted, and a method that doesn't hold a charge has no value for its levels. A defect that is positive at mid-gap acts as a donor, and one that is negative as an acceptor, while a neutral one may still be a deep trap. There two charges are given where a level lies within 0.1 eV, and a neutral defect's spread carrier counts as given up. The screening length is 2π times the in-plane polarisability. One-electron levels are Kohn–Sham eigenvalues above that method's valence band, aligned by the far atoms with no charge correction. They're among the ten bands on either side of the last filled one, less those that spread over the cell. Without spin or spin–orbit coupling each holds two electrons. HSE06's solid reservoirs have r²SCAN+rVV10's cells, which are scaled to its own minimum unless they hold layers, chains or molecules. In a limit that is rich in one of the host's elements, the monolayer sets the other's, and no further compound is considered. A method in which the monolayer is unstable against its elements has no such limits. Heights count from the bent sheet, and nearest atoms are in Å from the defect's middle, with z along the normal. Moments are Hirshfeld's. A small v is a vacancy.", "notes": ["HSE06 suits metals poorly, so its formation energies that rest on metallic Pt are less sure, though the levels don't rest on that. In HSE06, r²SCAN+rVV10 and rev-vdW-DF2 that metal has a cohesion of about 4.9, 6.1 and 5.9 eV an atom.", "Cl_Se–Cl_Se(across)(0) has another spin within 0.05 eV in HSE06, so its spin is undecided.", "Cl_Se–Cl_Se(across)(-1) has opposed moments in HSE06, which favours them, so it may be a broken-symmetry stand-in for the true spin state. Its largest moment is 0.4 μB there, and 0.4 in r²SCAN+rVV10.", "In HSE06 the level to the charge -2 lies well inside the conduction band, and isn't listed.", "In HSE06 the charge +2 is stable over less than 0.15 eV, which is within the method's error."], "host_values": {"lattice_constants_Å": {"HSE06": [3.692], "r²SCAN+rVV10": [3.684], "rev-vdW-DF2": [3.719]}, "bonds_in_HSE06_Å": {"Pt–Se": [2.5]}, "band_gap_eV": {"HSE06": 1.98, "screened hybrid": 2.47, "r²SCAN+rVV10": 1.57, "rev-vdW-DF2": 1.3, "r²SCAN+rVV10 with spin–orbit coupling": 1.4, "G₀W₀ from r²SCAN, on HSE06's structure": 2.35}, "valence_band_from_the_vacuum_eV": {"HSE06": -6.13, "screened hybrid": -6.44, "r²SCAN+rVV10": -5.95, "rev-vdW-DF2": -5.86, "r²SCAN+rVV10 with spin–orbit coupling": -5.75}, "static_screening_length_in_r²SCAN+rVV10_Å": 45.9, "formation_energy_eV_per_formula_unit": {"HSE06": -1.55, "r²SCAN+rVV10": -1.06, "rev-vdW-DF2": -0.88}}, "formation_energy_when_neutral_eV": {"caution": "Some of these results are doubtful; see the notes after them.", "from Cl₂ gas and solid Se (P3_121)": {"HSE06": 1.05, "r²SCAN+rVV10": 0.48, "rev-vdW-DF2": 0.55}, "on the two limits": "They are lower bounds, since a guest's own compounds with the host's elements may form first, which can raise them by several eV.", "Pt-rich, with Cl from Cl₂ gas": {"HSE06": -0.51, "r²SCAN+rVV10": -0.59, "rev-vdW-DF2": -0.33}, "Se-rich, with Cl from Cl₂ gas": {"HSE06": 1.05, "r²SCAN+rVV10": 0.48, "rev-vdW-DF2": 0.55}, "notes_on_the_results": {"caution": ["The defect overlaps its images, so this value depends on the cell's size. In r²SCAN+rVV10 it moves by +0.15 eV from Γ to the zone's boundary."]}}, "energy_to_part_it_into_its_two_neutral_defects_eV": {"HSE06": 0.15, "r²SCAN+rVV10": 0.12, "rev-vdW-DF2": 0.1}, "charge_with_the_Fermi_level_at_mid_gap": {"HSE06": "0", "screened hybrid": "+1 or 0", "r²SCAN+rVV10": "+1 or 0", "rev-vdW-DF2": "+1 or 0"}, "charges_stable_within_the_gap": {"HSE06": [2, 1, 0, -1], "screened hybrid": [2, 1, 0, -1]}, "charge_transition_levels": [{"transition": "(+2/+1)", "from_the_vacuum_eV": {"HSE06": -6.02, "screened hybrid": -6.03, "r²SCAN+rVV10": -6.0, "rev-vdW-DF2": -6.0, "r²SCAN+rVV10 with spin–orbit coupling": -6.0}, "above_the_valence_band_eV": {"HSE06": 0.11, "screened hybrid": 0.41, "r²SCAN+rVV10": -0.05, "rev-vdW-DF2": -0.14, "r²SCAN+rVV10 with spin–orbit coupling": -0.25}, "below_the_conduction_band_eV": {"HSE06": 1.87, "screened hybrid": 2.06, "r²SCAN+rVV10": 1.63, "rev-vdW-DF2": 1.44, "r²SCAN+rVV10 with spin–orbit coupling": 1.65}}, {"transition": "(+1/0)", "from_the_vacuum_eV": {"HSE06": -5.28, "screened hybrid": -5.29, "r²SCAN+rVV10": -5.25, "rev-vdW-DF2": -5.24, "r²SCAN+rVV10 with spin–orbit coupling": -5.24}, "above_the_valence_band_eV": {"HSE06": 0.86, "screened hybrid": 1.16, "r²SCAN+rVV10": 0.7, "rev-vdW-DF2": 0.62, "r²SCAN+rVV10 with spin–orbit coupling": 0.51}, "below_the_conduction_band_eV": {"HSE06": 1.12, "screened hybrid": 1.32, "r²SCAN+rVV10": 0.87, "rev-vdW-DF2": 0.68, "r²SCAN+rVV10 with spin–orbit coupling": 0.89}}, {"transition": "(0/-1)", "from_the_vacuum_eV": {"HSE06": -4.35, "screened hybrid": -4.38, "r²SCAN+rVV10": -4.35, "rev-vdW-DF2": -4.4, "r²SCAN+rVV10 with spin–orbit coupling": -4.34}, "above_the_valence_band_eV": {"HSE06": 1.79, "screened hybrid": 2.06, "r²SCAN+rVV10": 1.6, "rev-vdW-DF2": 1.46, "r²SCAN+rVV10 with spin–orbit coupling": 1.41}, "below_the_conduction_band_eV": {"HSE06": 0.19, "screened hybrid": 0.41, "r²SCAN+rVV10": -0.03, "rev-vdW-DF2": -0.16, "r²SCAN+rVV10 with spin–orbit coupling": -0.02}}], "agreement_of_the_methods": "HSE06, r²SCAN+rVV10 and rev-vdW-DF2 agree on the sign of the formation energy from the elements, and span 0.57 eV, or 54% of the largest. HSE06, screened hybrid, r²SCAN+rVV10 and rev-vdW-DF2 agree on its charge at mid-gap, though a level lies close to there. From the vacuum, the 4 functionals' (+2/+1) levels span 0.03 eV, or 2% of HSE06's gap. From the vacuum, the 4 functionals' (+1/0) levels span 0.05 eV, or 3% of HSE06's gap. From the vacuum, the 4 functionals' (0/-1) levels span 0.05 eV, or 3% of HSE06's gap.", "states": [{"charge": 2, "method": "HSE06", "net_spin_μB": 0, "structure": "One Cl lies on a site of Se, with 3 Pt at 2.52 (×2) and 2.54 Å. One Cl lies on a site of Se, with 3 Pt at 2.53 Å. The two sites are 3.36 Å apart. The Cl and the other Cl are 3.38 Å apart.", "Bader_charges_e": ["Cl -0.38", "Cl -0.38"], "one_electron_levels_in_the_gap_eV": {"HSE06": ["1.55: empty, 51% on Se, 39% on Pt, 9% on Cl", "1.72 (×2): empty, 51% on Se, 40% on Pt, 10% on Cl", "1.85: empty, 54% on Se, 40% on Pt, 6% on Cl", "1.93: empty, 57% on Se, 39% on Pt"], "r²SCAN+rVV10 with spin–orbit coupling": ["0.87 (×2): empty", "1.00 (×2): empty", "1.06 (×2): empty", "1.18 (×2): empty", "1.29 (×4): empty"]}, "charge_correction_eV": 2.88, "nearest_atoms": ["Cl -0.90 0.52 1.34", "Cl 0.90 -0.52 -1.33", "Pt -2.77 1.60 0.00", "Pt 2.77 -1.60 0.01", "Pt -0.94 -1.62 0.00", "Pt 0.94 1.62 0.00", "Se -2.77 -0.55 -1.32", "Se -0.91 2.68 -1.32", "Se 0.91 -2.68 1.32", "Se 2.77 0.55 1.32", "Se 0.93 3.68 1.28", "Se -0.93 -3.68 -1.28", "Se 2.72 2.65 -1.28", "Se -2.72 -2.65 1.28", "Se 2.76 -3.71 -1.31", "Se 4.60 -0.54 -1.31", "Se -2.77 3.71 1.31", "Se -4.60 0.54 1.31"]}, {"charge": 1, "method": "HSE06", "net_spin_μB": 1, "structure": "One Cl lies 0.09 Å sideways from a site of Se, with 3 Pt at 2.49, 2.51 and 2.53 Å. One Cl lies 0.20 Å outwards and 0.34 Å sideways from a site of Se, with 2 Pt at 2.45 and 2.48 Å. From it, that site's other neighbours are 1 Pt at 3.00 Å. The two sites are 3.36 Å apart. The Cl and the other Cl are 3.55 Å apart.", "largest_moments_μB": ["Pt 0.39", "Se 0.37", "Se 0.05"], "Bader_charges_e": ["Cl -0.39", "Cl -0.40"], "one_electron_levels_in_the_gap_eV": {"HSE06": ["0.51: up, filled, 61% on Se, 34% on Pt, 5% on Cl", "1.75: up, empty, 51% on Se, 40% on Pt, 9% on Cl", "1.85: up, empty, 51% on Se, 40% on Pt, 9% on Cl", "1.75: down, empty, 52% on Se, 40% on Pt, 8% on Cl", "1.81: down, empty, 52% on Se, 41% on Pt, 8% on Cl"], "r²SCAN+rVV10 with spin–orbit coupling": ["0.53: filled", "1.08 (×2): empty", "1.16 (×2): empty", "1.23: empty", "1.29 (×2): empty"]}, "charge_correction_eV": 0.72, "nearest_atoms": ["Cl -0.88 0.67 1.26", "Cl 0.88 -0.67 -1.52", "Pt -0.93 -1.46 -0.08", "Pt 2.74 -1.43 -0.08", "Pt -2.76 1.80 0.00", "Pt 0.93 1.88 0.06", "Se 2.74 0.70 1.25", "Se 0.90 -2.50 1.26", "Se -0.89 2.92 -1.26", "Se -2.78 -0.34 -1.36", "Se -0.95 -3.53 -1.32", "Se 2.76 -3.57 -1.36", "Se -2.72 -2.43 1.25", "Se -2.77 3.91 1.33", "Se -4.60 0.72 1.29", "Se 4.58 -0.33 -1.35", "Se 2.70 2.88 -1.24", "Se 0.91 4.10 1.46"]}, {"charge": 0, "method": "HSE06", "net_spin_μB": 2, "structure": "One Cl lies 0.19 Å outwards and 0.30 Å sideways from a site of Se, with 2 Pt at 2.43 and 2.45 Å. From it, that site's other neighbours are 1 Pt at 3.04 Å. One Cl lies 0.19 Å outwards and 0.29 Å sideways from a site of Se, with 2 Pt at 2.43 and 2.46 Å. From it, that site's other neighbours are 1 Pt at 3.04 Å. The two sites are 3.36 Å apart. The sheet bends by 0.2 Å across the cell. The Cl and the other Cl are 3.89 Å apart.", "largest_moments_μB": ["Pt 0.40", "Pt 0.40", "Se 0.38", "Se 0.38", "Cl 0.06", "Cl 0.06"], "Bader_charges_e": ["Cl -0.42", "Cl -0.42"], "one_electron_levels_in_the_gap_eV": {"HSE06": ["0.52: up, filled, 58% on Se, 35% on Pt, 8% on Cl", "0.56: up, filled, 62% on Se, 34% on Pt", "1.88: down, empty, 53% on Se, 41% on Pt, 6% on Cl", "1.92: down, empty, 55% on Se, 42% on Pt"], "r²SCAN+rVV10 with spin–orbit coupling": ["0.57 (×2): filled", "1.28 (×2): empty", "1.34: empty", "1.37: empty"]}, "nearest_atoms": ["Cl -1.16 0.36 1.52", "Cl 1.16 -0.36 -1.52", "Pt -1.02 -1.65 0.16", "Pt 1.02 1.65 -0.16", "Pt -2.78 1.55 0.10", "Pt 2.78 -1.55 -0.10", "Se -2.82 -0.61 -1.18", "Se 2.82 0.61 1.18", "Se -0.96 2.61 -1.29", "Se 0.96 -2.61 1.29", "Se -4.65 0.52 1.40", "Se 4.65 -0.52 -1.40", "Se -2.97 -2.79 1.52", "Se 2.97 2.79 -1.51", "Se 0.97 3.65 1.19", "Se -0.97 -3.65 -1.18", "Se -2.74 3.72 1.34", "Se 2.74 -3.72 -1.34"], "next_states_found": [{"higher_by_eV": {"HSE06": 0.0}, "net_spin_μB": 0, "structure": "One Cl lies 0.19 Å outwards and 0.30 Å sideways from a site of Se, with 2 Pt at 2.43 and 2.46 Å. From it, that site's other neighbours are 1 Pt at 3.05 Å. One Cl lies 0.20 Å outwards and 0.30 Å sideways from a site of Se, with 2 Pt at 2.44 and 2.46 Å. From it, that site's other neighbours are 1 Pt at 3.05 Å. The two sites are 3.36 Å apart. The sheet bends by 0.2 Å across the cell. The Cl and the other Cl are 3.91 Å apart. Its moments are opposed (a broken-symmetry state), so this isn't a true gap between multiplets."}, {"higher_by_eV": {"HSE06": 0.06}, "net_spin_μB": 2, "structure": "One Cl lies 0.14 Å outwards and 0.45 Å sideways from a site of Se, with 2 Pt at 2.44 Å. From it, that site's other neighbours are 1 Pt at 3.02 Å. One Cl lies 0.19 Å outwards and 0.36 Å sideways from a site of Se, with 2 Pt at 2.46 Å. From it, that site's other neighbours are 1 Pt at 3.01 Å. The two sites are 3.36 Å apart. The Cl and the other Cl are 3.51 Å apart."}]}, {"charge": -1, "method": "HSE06", "net_spin_μB": 1, "structure": "One Cl lies 0.14 Å outwards and 0.44 Å sideways from a site of Se, with 2 Pt at 2.42 Å. From it, that site's other neighbours are 1 Pt at 3.01 Å. One Cl lies 0.39 Å outwards and 0.38 Å sideways from a site of Se, with 1 Pt at 2.40 Å. From it, that site's other neighbours are 2 Pt at 2.96 Å. The two sites are 3.37 Å apart. The Cl and the other Cl are 3.79 Å apart.", "largest_moments_μB": ["Pt 0.42", "Pt 0.42", "Pt -0.40", "Se 0.34", "Se 0.34", "Se -0.34"], "Bader_charges_e": ["Cl -0.43", "Cl -0.48"], "one_electron_levels_in_the_gap_eV": {"HSE06": ["0.61: up, filled, 58% on Se, 36% on Pt, 6% on Cl", "0.72: up, filled, 58% on Se, 36% on Pt, 6% on Cl", "0.67: down, filled, 58% on Se, 35% on Pt, 8% on Cl"], "r²SCAN+rVV10 with spin–orbit coupling": ["0.64: filled", "0.68: filled", "0.74: filled", "1.33 (×2): empty"]}, "charge_correction_eV": 0.76, "nearest_atoms": ["Cl -0.90 0.52 1.49", "Cl 0.90 -0.52 -1.68", "Pt 2.47 -1.43 -0.11", "Pt -1.25 -1.45 0.13", "Pt 0.63 1.81 0.12", "Pt -3.16 1.82 0.00", "Se -3.07 -0.36 -1.17", "Se -1.22 2.83 -1.17", "Se 2.49 0.67 1.26", "Se 0.67 -2.49 1.26", "Se 2.43 -3.58 -1.37", "Se 4.31 -0.32 -1.37", "Se -1.31 -3.46 -1.21", "Se 2.34 2.87 -1.22", "Se -3.16 3.93 1.30", "Se -4.98 0.77 1.30", "Se -3.26 -2.53 1.46", "Se 0.56 4.08 1.46"], "next_states_found": [{"higher_by_eV": {"HSE06": 0.04}, "net_spin_μB": 1, "structure": "One Cl lies 0.19 Å outwards and 0.27 Å sideways from a site of Se, with 2 Pt at 2.42 and 2.44 Å. From it, that site's other neighbours are 1 Pt at 3.08 Å. One Cl lies 0.30 Å outwards and 0.44 Å sideways from a site of Se, with 2 Pt at 2.43 and 2.45 Å. From it, that site's other neighbours are 1 Pt at 3.21 Å. The two sites are 3.36 Å apart. Of the host's atoms, these have drawn apart: Pt–Se from 2.50 to 3.07 Å. The sheet bends by 0.2 Å across the cell. The Cl and the other Cl are 4.08 Å apart."}, {"higher_by_eV": {"HSE06": 0.08}, "net_spin_μB": 1, "structure": "One Cl lies 0.10 Å outwards and 0.40 Å sideways from a site of Se, with 2 Pt at 2.43 and 2.45 Å. From it, that site's other neighbours are 1 Pt at 2.98 Å. One Cl lies 0.40 Å outwards and 0.41 Å sideways from a site of Se, with 1 Pt at 2.39 Å. From it, that site's other neighbours are 2 Pt at 2.98 Å. The two sites are 3.36 Å apart. The Cl and the other Cl are 3.47 Å apart. Its moments are opposed (a broken-symmetry state), so this isn't a true gap between multiplets."}]}], "lowest_neutral_shapes_of_the_search": [{"method": "r²SCAN+rVV10, roughly, in the small cell", "above_the_lowest_eV": 0.0, "net_spin_μB": 2, "structure": "One Cl lies 0.10 Å outwards and 0.36 Å sideways from a site of Se, with 2 Pt at 2.46 Å. From it, that site's other neighbours are 1 Pt at 2.93 Å. One Cl lies 0.16 Å outwards and 0.32 Å sideways from a site of Se, with 2 Pt at 2.48 Å. From it, that site's other neighbours are 1 Pt at 2.95 Å. The two sites are 3.41 Å apart. The Cl and the other Cl are 3.52 Å apart."}, {"method": "r²SCAN+rVV10, roughly, in the small cell", "above_the_lowest_eV": 0.02, "net_spin_μB": 2, "structure": "One Cl lies 0.16 Å outwards and 0.28 Å sideways from a site of Se, with 2 Pt at 2.45 and 2.48 Å. From it, that site's other neighbours are 1 Pt at 2.98 Å. One Cl lies 0.16 Å outwards and 0.28 Å sideways from a site of Se, with 2 Pt at 2.45 and 2.48 Å. From it, that site's other neighbours are 1 Pt at 2.98 Å. The two sites are 3.40 Å apart. The Cl and the other Cl are 3.87 Å apart."}, {"method": "r²SCAN+rVV10, roughly, in the small cell", "above_the_lowest_eV": 0.03, "net_spin_μB": 0, "structure": "One Cl lies 0.19 Å outwards and 0.37 Å sideways from a site of Se, with 2 Pt at 2.48 Å. From it, that site's other neighbours are 1 Pt at 3.10 Å. One Cl lies 0.08 Å sideways from a site of Se, with 3 Pt at 2.51 (×2) and 2.68 Å. The two sites are 3.40 Å apart. The Cl and the other Cl are 3.33 Å apart."}, {"method": "r²SCAN+rVV10, roughly, in the small cell", "above_the_lowest_eV": 0.18, "net_spin_μB": 0, "structure": "One Cl lies 0.05 Å inwards and 0.11 Å sideways from a site of Se, with 3 Pt at 2.45, 2.52 and 2.56 Å. One Cl lies 0.26 Å outwards and 0.47 Å sideways from a site of Se, with 2 Pt at 2.47 and 2.49 Å. From it, that site's other neighbours are 1 Pt at 3.15 Å. The two sites are 3.40 Å apart. The Cl and the other Cl are 3.69 Å apart."}], "run_times": ["r²SCAN+rVV10 single point in our DFT code (36 atoms): 16 s on 4 vCPUs (AMD EPYC).", "r²SCAN+rVV10 rough relaxations of the search, up to eight in turn, in our DFT code, 20 runs (36 atoms): 61 to 925 s each on 4 vCPUs (AMD EPYC 9755).", "relaxations with a learned potential, and not DFT (36 atoms): 9 s on one shared H100.", "r²SCAN+rVV10 single point in our DFT code, 7 runs (75 atoms): 33 to 206 s each on 16 vCPUs (AMD EPYC, AMD EPYC 9755).", "r²SCAN+rVV10 relaxation in our DFT code, 18 runs (75 atoms): 112 to 471 s each on 16 vCPUs (AMD EPYC 9755, Intel Xeon 6975P-C).", "HSE06 single point in our DFT code (75 atoms): 15 s on one H200.", "HSE06 relaxation in our DFT code, 22 runs (75 atoms): 13 to 29 s each on one H100.", "HSE06 search for a lower electronic state in our DFT code, 8 runs (75 atoms): 24 to 36 s each on one H100.", "r²SCAN+rVV10 search for a lower electronic state in our DFT code, 9 runs (75 atoms): 355 to 1,483 s each on 16 vCPUs (AMD EPYC 9755).", "screened hybrid single point in our DFT code (75 atoms): 23 s on one H200.", "screened hybrid single point with a search for a lower electronic state in our DFT code, 5 runs (75 atoms): 38 to 95 s each on one H100.", "rev-vdW-DF2 single point in our DFT code (75 atoms): 21 s on 16 vCPUs (AMD EPYC).", "rev-vdW-DF2 relaxation with a search for a lower electronic state in our DFT code, 5 runs (75 atoms): 76 to 300 s each on 16 vCPUs (AMD EPYC 9755).", "r²SCAN+rVV10 spin–orbit single point in our DFT code (75 atoms): 12 s on one H100.", "r²SCAN+rVV10 spin–orbit single point with a search for a lower electronic state in our DFT code, 5 runs (75 atoms): 19 to 50 s each on one H100."]}